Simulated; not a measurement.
{"formula": "LaCeMn2Sb2O2", "space_group": "P4mm", "property": "electric field gradients and quadrupole couplings", "method": {"name": "r²SCAN", "program": "dft", "known_error": "In our tests on 74 crystals, none a known magnet or with a U, 83 quadrupole couplings lay typically 10% from the measured ones, but small ones can be far off, and in four salts with nearly degenerate d orbitals Fe's Mössbauer splittings were mostly 1.6 to 3 times too large."}, "notes": ["The gradients are for atoms at rest. Vzz is the tensor's principal value of largest size. A coupling is the size of eQVzz/h, for the isotope's tabulated quadrupole moment Q (Stone, IAEA, INDC(NDS)-0833, 2021). A site's number counts its element's sites in the structure's order.", "Spin–orbit coupling is left out, which can move the gradients at and beside Ce and Sb. In our tests it moved some heavy elements' by next to nothing, and Bi's in Bi₂Se₃ by over half.", "The remaining notes are on the crystal's structure and ground state.", "r²SCAN leaves the 4f electron of trivalent Ce at the Fermi level, which can make an insulator a metal. A partly filled 4f shell has several states in r²SCAN, and a calculation can end in one that is up to 0.1 eV per atom above the lowest.", "Beside the open 4f shell of trivalent Ce, Eu or Yb, the gap in r²SCAN usually opens at the 4f levels, and was 4 to 8 times too narrow in our tests on five oxides.", "r²SCAN can choose the wrong magnetic order, or give one to a crystal that really has none."], "caution": "Some of these results are doubtful; see the notes after them.", "structure": {"cell": {"a": 4.229, "c": 9.557}, "sites": [["La", "1a", 0, 0, 0], ["Ce", "1b", 0.5, 0.5, 0.2368], ["Mn", "2c", 0.5, 0, 0.6168], ["Sb", "1a", 0, 0, 0.4375], ["Sb", "1b", 0.5, 0.5, 0.7965], ["O", "2c", 0.5, 0, 0.1206]], "relaxed_in": "r²SCAN", "starting_structure": "a calculated one from the Open Quantum Materials Database"}, "values": {"sites": {"La": {"Vzz_1e21_V_per_m2": 10.8, "asymmetry": 0.12, "isotope": "139La", "quadrupole_coupling_size_MHz": 54.0, "highest_NQR_line_MHz": 11.6}, "Ce": {"Vzz_1e21_V_per_m2": null}, "Mn": {"Vzz_1e21_V_per_m2": 1.12, "asymmetry": 0.12, "isotope": "55Mn", "quadrupole_coupling_size_MHz": 8.96, "highest_NQR_line_MHz": 2.68}, "Sb1": {"Vzz_1e21_V_per_m2": -3.24, "asymmetry": 0.05, "Vzz_axis": "along c", "isotope": "121Sb", "quadrupole_coupling_size_MHz": 42.5, "highest_NQR_line_MHz": 12.8}, "Sb2": {"Vzz_1e21_V_per_m2": -2.73, "asymmetry": 0.01, "Vzz_axis": "along c", "isotope": "121Sb", "quadrupole_coupling_size_MHz": 35.8, "highest_NQR_line_MHz": 10.7}, "O": {"Vzz_1e21_V_per_m2": -0.41, "asymmetry": 0.91, "isotope": "17O", "quadrupole_coupling_size_MHz": 0.257, "highest_NQR_line_MHz": 0.069}}}, "ground_state": {"method": "r²SCAN", "program": "dft", "energy_above_hull_meV_per_atom": 0, "magnetic_order": "ferrimagnetic", "kind_of_order_is_decided_in_this_method": false}, "notes_on_the_results": {"notes": ["In 10²¹ V/m², Vzz comes out as +11.4 (asymmetry 0.29) at Ce. That isn't given as a value, since the f shell may be partly filled, and this calculation can't be relied on for which of its orbitals are filled.", "By Löwdin's projections, Sb1's p orbital along the axis of Vzz holds 1.43 electrons, and the two across it 1.41 each on average; Sb2's p orbital along the axis of Vzz holds 1.43 electrons, and the two across it 1.41 each on average. These counts move charge from anions to cations, so they compare only between sites with like neighbours, and to about 0.03 electron. In our tests an imbalance of under 0.2 electron followed the gradient poorly.", "The gradients are those of the magnetic state, whose order, uneven filling of the orbitals or slight distortion can give a site a gradient or an asymmetry that the structure's symmetry forbids. Where it makes a site's atoms differ, the largest is given. Vzz runs from +1.06 to +1.12 at Mn and from −0.41 to +0.14 at O. An NQR line leaves out the hyperfine field of that order, which would split it.", "Where the asymmetry is near 1, Vzz's sign and axis say little.", "The remaining notes are on the crystal's structure and ground state.", "The magnetic order is undecided, since most of the net moment is that of Ce spins, alone or in chains or layers, on which the other spins' couplings largely cancel, and no order was obtained that differs only in that these alternate.", "In its magnetic order, a distortion shifts atoms by up to 0.01 Å, which is averaged out in the structure that is given."]}, "run_times": {"this_property": ["r²SCAN single point with electric field gradients (8 atoms, 252 k-points, spin-polarised): 3.0 min on 4 vCPUs (Intel Xeon).", "r²SCAN single point (8 atoms, 252 k-points, spin-polarised): 2.9 min on 4 vCPUs (Intel Xeon).", "Together these used 23 vCPU-minutes."]}}